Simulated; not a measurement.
{"formula": "Bi2O3", "space_group": "P4_2/nmc", "property": "Bader charges", "method": {"name": "r²SCAN, with Bader's analysis of the density", "program": "our DFT code", "known_error": "In our tests on over 100 crystals, our DFT code's and VASP's mean charges of an element differed by 0.01 e in the median, and by about 0.3 e at most, in perchlorates, where our DFT code's match a calculation with all the electrons."}, "notes": ["Sites are numbered by element in the order of the structure's list, and are given only where an element's atoms differ by 0.05 e or more.", "A Bader charge is not an oxidation state: in a salt it's usually smaller, and in an alloy it also counts how the atoms share the space.", "Our own script averages the atoms' charges, and gives any maximum of the density on a bond between two like atoms of a non-metal or metalloid to those atoms.", "The values leave out spin–orbit coupling.", "The remaining notes are on the crystal's structure and ground state.", "A measured crystal that otherwise matches it is reported with a distortion to a lower symmetry, which the calculated one lacks.", "The gap in r²SCAN is typically 20 to 30% too narrow, by our tests.", "With spin–orbit coupling a gap in r²SCAN is usually too narrow, so it needn't be nearer the real one than the gap without."], "values": {"mean_charges_e": {"Bi": 1.88, "O": -1.25}, "charges_of_unlike_sites_e": {"O1": -1.2, "O2": -1.28}, "mean_basin_volumes_Å3": {"Bi": 20.8, "O": 14.6}}, "structure": {"origin_choice": 2, "cell": {"a": 7.762, "c": 5.665}, "sites": [["Bi", "8g", 0.25, 0.0047, 0.0062], ["O", "4d", 0.25, 0.25, 0.3517], ["O", "8f", 0.5499, 0.4501, 0.25]], "relaxed_in": "r²SCAN", "starting_structure": "a calculated one from the Open Quantum Materials Database"}, "ground_state": {"method": "r²SCAN", "program": "our DFT code", "energy_above_hull_meV_per_atom": 13, "magnetic_order": "none"}, "notes_on_the_results": {"notes": ["The remaining notes are on the crystal's structure and ground state.", "The crystal lies 13 meV per atom above another structure of this formula, a measured one (COD 1526458) in space group P2_1/c."]}, "run_times": {"this_property": ["Our DFT code, r²SCAN single point with Bader charges (20 atoms, 175 k-points): 27 s on 4 vCPUs (AMD EPYC)."]}}